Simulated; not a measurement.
{"property": "how strain changes a hop's barrier", "host": "silicon", "formula": "Si", "defect": "an interstitial Au", "symbol": "Au_i", "method": "Plane-wave PAW DFT, in a supercell of 256 sites with one k-point away from Γ, Gaussian smearing of 0.01 eV and no symmetry, at 0 K and without vibrations, dispersion or spin–orbit coupling. The starts are the lowest form and the highest saddle of the lowest path for long-range travel that a search with elastic bands had found in r²SCAN, without strain and with an older build. r²SCAN relaxed the atoms to 0.005 eV/Å without strain, and to 0.01 at each strain of the series. The saddle, to twice those forces, came from a minimum-mode search that tested its curvature and order once but not its ends, and was mostly followed by relaxations across that mode and our own Newton steps along it. HSE06 and PBEsol each moved the atoms again, without strain. Each method has its own lattice and elastic constants, and its cutoff's middle is 450 eV in r²SCAN, 390 eV in HSE06 and 390 eV in PBEsol. Each relaxed cell was searched for lower electronic states. A strained one starts from the unstrained structure and magnetic order, so another form may come lower under strain. Dipoles come from the stress less the perfect supercell's, averaged over the defect's own symmetry. Charged formation energies have Kumagai and Oba's correction, with r²SCAN's static permittivity and its slope in the strain. Their dipoles take the band edge's own slope, in place of the program's estimated offset. A barrier is a plain difference of energies.", "known_error": "This kind missed its check against measurements. The main methods missed five measured migration volumes, all small, by 93% of their mean size on average. Only one was in a host with a gap, germanium, where r²SCAN has the right sign but over twice the size. No saddle's anisotropy was checked. A migration volume can depend on the supercell's size, mostly in oxides and Ge. In r²SCAN a larger supercell changed 13 of 77 migration volumes by over 10% and 0.5 Å³, with a median of 19% among those. Ten of them were among the 32 in oxides, and two among the five in Ge.", "definitions": "Strain and stress are positive in tension. The conventional cell's a lies along x and its b in the plane of x and y, and tensors are listed as xx, yy, zz, yz, xz and xy. The elastic dipole is minus the formation energy's slope in the strain, with the atoms' chemical potentials fixed. The relaxation volume is that energy's slope in the pressure, where 1 Å³ is 6.24 meV/GPa. It's the crystal's change of volume at a fixed number of sites. An atom's listed neighbours are only its nearest, and may leave out bonds that are over about a tenth longer. A charged defect's values depend on where its electrons go, and have the Fermi level tied to the valence band's top unless they name the conduction band. Where a strain splits either edge, dipoles and slopes take its mean. The barrier is the saddle's energy over the lowest form's, which needn't lie beside it, and leaves out the defect's formation. The migration dipole is the saddle's less the mean over the lowest form's orientations, and a positive migration volume means that pressure raises the barrier. Under biaxial strain the crystal is a film on the named plane with a free face, and under uniaxial stress a bar along the named direction with free sides, both by linear elasticity. Slopes are for the printed orientation under each equivalent plane or direction. The series takes at each sign the one that lowers the energy most, as if the defect could turn, and does so for the form and the saddle separately, so it gives the easiest copy of this hop, which needn't be enough for long-range travel. The barrier's slopes hold only while a strain splits the lowest form's orientations by less than kT.", "notes": ["This charge needn't be the stable one at a given Fermi level."], "host_crystal": {"space_group": "Fd-3m", "a_b_c_Å": {"r²SCAN": [5.444, 5.444, 5.444], "HSE06": [5.439, 5.439, 5.439], "PBEsol": [5.432, 5.432, 5.432]}, "volume_per_atom_Å3": {"r²SCAN": 20.17, "HSE06": 20.11, "PBEsol": 20.04}, "bulk_modulus_GPa": {"r²SCAN": 97, "HSE06": 98, "PBEsol": 94}, "elastic_constants_in_r²SCAN_GPa": {"C11": 168, "C12": 61, "C44": 81}, "band_gap_eV": {"r²SCAN": 0.77, "HSE06": 1.14, "PBEsol": 0.47}, "gap_under_pressure_meV_per_GPa": {"r²SCAN": -17.7, "HSE06": -17.8, "PBEsol": -18.8}}, "lowest_form": {"charge": 1, "net_spin_μB": 0, "structure_in_r²SCAN": {"point_group_within_0.04_Å": "-3m", "in_words": "One Au lies between the sites, with 6 Si at 2.45 Å.", "nearest_atoms_Å": ["Au 0.00 0.00 0.00", "Si -0.74 2.21 0.74", "Si -2.21 0.74 -0.74", "Si 0.74 0.74 2.21", "Si -0.74 -0.74 -2.21", "Si 2.21 -0.74 0.74", "Si 0.74 -2.21 -0.74"]}, "Bader_charges_and_volumes_in_r²SCAN": "Au -0.97 e and 21.8 Å³", "elastic_dipole_eV": {"r²SCAN": [11.3, 11.3, 11.3, 1.0, 1.0, -1.0], "HSE06": [11.2, 11.2, 11.2, 1.2, 1.2, -1.2], "PBEsol": [10.5, 10.5, 10.5, 1.0, 1.0, -1.0]}, "relaxation_volume_Å3": {"r²SCAN": 18.6, "HSE06": 18.4, "PBEsol": 17.9}, "relaxation_volume_with_the_Fermi_level_at_the_conduction_band_Å3": {"r²SCAN": 15.8, "HSE06": 15.5, "PBEsol": 14.9}}, "saddle": {"charge": 1, "net_spin_μB": 0, "structure_in_r²SCAN": {"point_group_within_0.04_Å": "3m", "in_words": "One Au lies between the sites, with 4 Si at 2.48 to 2.55 Å and 6 Si at 2.73 to 2.84 Å.", "nearest_atoms_Å": ["Au 0.00 0.00 0.00", "Si -1.39 -1.52 1.39", "Si -1.39 1.39 -1.52", "Si 1.52 1.39 1.39", "Si 1.47 -1.47 -1.47", "Si 0.07 -0.07 2.73", "Si 0.07 2.73 -0.07", "Si -2.73 -0.07 -0.07", "Si 2.84 -0.05 -0.05", "Si 0.05 -2.84 -0.05", "Si 0.05 -0.05 -2.84"]}, "Bader_charges_and_volumes_in_r²SCAN": "Au -0.53 e and 19.9 Å³", "elastic_dipole_eV": {"r²SCAN": [8.9, 8.9, 8.9, -0.4, 0.4, 0.4], "HSE06": [9.1, 9.1, 9.1, -0.4, 0.4, 0.4], "PBEsol": [8.4, 8.4, 8.4, -0.5, 0.5, 0.5]}, "relaxation_volume_Å3": {"r²SCAN": 14.8, "HSE06": 14.9, "PBEsol": 14.4}, "relaxation_volume_with_the_Fermi_level_at_the_conduction_band_Å3": {"r²SCAN": 11.9, "HSE06": 12.1, "PBEsol": 11.4}}, "hop": {"largest_moves_between_its_ends": "Au by (-1.4, 0.0, 1.4) Å", "barrier_eV": {"r²SCAN": 0.18, "HSE06": 0.11, "PBEsol": 0.05}, "migration_dipole_eV": {"r²SCAN": [-2.3, -2.3, -2.3, -0.4, 0.4, 0.4], "HSE06": [-2.1, -2.1, -2.1, -0.4, 0.4, 0.4], "PBEsol": [-2.0, -2.0, -2.0, -0.5, 0.5, 0.5]}, "migration_volume_Å3": {"r²SCAN": -3.9, "HSE06": -3.5, "PBEsol": -3.5}, "slopes_of_the_barrier": {"meV_per_%_of_biaxial_strain": {"(0 0 1), (0 1 0), (1 0 0)": {"r²SCAN": 30, "HSE06": 27, "PBEsol": 25}}, "meV_per_%_of_strain_under_uniaxial_stress": {"[1 1 0], [1 0 1], [0 1 -1]": {"r²SCAN": 10, "HSE06": 8, "PBEsol": 6}, "[1 -1 0], [1 0 -1], [0 1 1]": {"r²SCAN": 18, "HSE06": 17, "PBEsol": 17}}}, "classical_rates_with_an_assumed_prefactor_of_1e13_per_s": {"at_400_°C": "A method's barrier is under 3 kT, so such a rate doesn't apply.", "at_1000_°C": "A method's barrier is under 3 kT, so such a rate doesn't apply."}}, "agreement_of_the_methods": "Each of the defect's volumes and slopes has 3 methods. Of the 8 that aren't close to zero, they agree on every sign, and their range is a median 7% of the largest size.", "series_in_r²SCAN": {"hydrostatic_pressure": {"volume_change_%": [-1.5, 0.0, 1.5], "pressure_GPa": [1.5, 0.0, -1.4], "lowest_form": {"mean_distance_from_Au_to_its_6_nearest_Si_Å": [2.439, 2.448, 2.456]}, "saddle": {"mean_distance_from_Au_to_its_7_nearest_Si_Å": [2.588, 2.598, 2.608]}, "barrier_eV": [0.142, 0.178, 0.212]}, "biaxial_strain_on_(0 0 1)_unless_another_is_named": {"strain_%": [-2.0, -1.0, 0.0, 1.0, 2.0], "stress_GPa": [-3.91, -1.9, 0.0, 1.78, 3.46], "volume_change_per_unit_strain": 1.27, "lowest_form": {"mean_distance_from_Au_to_its_6_nearest_Si_Å": [2.434, 2.441, 2.448, 2.455, 2.462]}, "saddle": {"mean_distance_from_Au_to_its_7_nearest_Si_Å": [2.564, 2.589, 2.598, 2.606, 2.615]}, "barrier_eV": [0.106, 0.144, 0.178, 0.204, 0.222]}, "uniaxial_stress_along_[1 1 0]_unless_another_is_named": {"strain_%": [-1.0, 0.0, 1.0], "stress_GPa": [-1.76, 0.0, 1.69], "volume_change_per_unit_strain": 0.59, "lowest_form": {"direction": ["[1 1 0]", null, "[1 -1 0]"], "mean_distance_from_Au_to_its_6_nearest_Si_Å": [2.447, 2.448, 2.453]}, "saddle": {"direction": ["[1 -1 0]", null, "[1 1 0]"], "mean_distance_from_Au_to_its_7_nearest_Si_Å": [2.594, 2.598, 2.602]}, "barrier_eV": [0.168, 0.178, 0.195]}}, "run_times": ["r²SCAN relaxation and search for lower states of the perfect supercell, in the DFT code (256 atoms): 158 s on 16 vCPUs (AMD EPYC).", "r²SCAN relaxation and search for lower states, in the DFT code (257 atoms): 332 s on 16 vCPUs (AMD EPYC).", "r²SCAN relaxations and searches for lower states under strain of the perfect supercell, in the DFT code, 4 runs (256 atoms): 170 to 331 s each on 16 vCPUs (AMD EPYC).", "r²SCAN relaxations and searches for lower states under strain, in the DFT code (257 atoms): 2,042 s on 16 vCPUs (AMD EPYC).", "r²SCAN saddle search and search for lower states, in the DFT code (257 atoms): 918 s on 16 vCPUs (AMD EPYC).", "r²SCAN saddle searches and searches for lower states under strain, in the DFT code (257 atoms): 1,933 s on 16 vCPUs (AMD EPYC).", "HSE06 relaxation and search for lower states of the perfect supercell, in the DFT code (256 atoms): 30 s on one H200.", "HSE06 relaxation and search for lower states, in the DFT code (257 atoms): 45 s on one H200.", "HSE06 saddle search and search for lower states, in the DFT code (257 atoms): 37 s on one H200.", "PBEsol relaxation and search for lower states of the perfect supercell, in the DFT code (256 atoms): 60 s on 16 vCPUs (AMD EPYC).", "PBEsol relaxation and search for lower states, in the DFT code (257 atoms): 130 s on 16 vCPUs (AMD EPYC).", "PBEsol saddle search and search for lower states, in the DFT code (257 atoms): 193 s on 16 vCPUs (AMD EPYC)."]}